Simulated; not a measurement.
{"formula": "C16H13ClO3S", "space_group": "P-1", "property": "orbital make-up of the electronic states", "method": {"name": "r²SCAN+rVV10, with Löwdin's projections of the states", "program": "our DFT code", "known_error": "In our tests on 61 crystals, our DFT code and VASP agreed within 0.05 eV on a centre and 1 point on a share nine times in ten, but another choice of orbitals often changes a share by 10 to 60% of itself, and typically moves a centre by 0.1 eV, or by 0.3 for an early metal's d and 0.7 for a metal's p."}, "notes": ["Our DFT code projects the states on free atoms' orbitals, made orthogonal by Löwdin's method, and our own script averages over energy, so counts and shares are approximate.", "A shell's centre is the mean energy of the middle 80% of its filled states, over all its element's atoms, and its marks are the means around their 10% and 90% points. Its count includes its share of the bonds, so a formally empty shell has one too.", "Energies are from the valence-band top, and states are counted down to −12 eV. A shell may have gaps between its marks, so its centre is a mean and needn't be a level. Weight in a distant band can pull a mark far out, and the centre too.", "The shares of the highest filled and the lowest empty state are means over any states that are degenerate with them. Those within 0.3 eV can differ, since a flatter band nearby can outweigh that state.", "The rest of the states lies in shells that aren't named, such as most elements' outer s, or in no orbital, as between the atoms.", "The remaining notes are on the crystal's structure and ground state.", "In a crystal of molecules, the gap in r²SCAN+rVV10 was typically 35 to 45% narrower than by G₀W₀ in our tests."], "caution": "Some of these results are doubtful; see the notes after them.", "structure": {"cell": {"a": 8.018, "b": 8.811, "c": 10.494, "alpha": 83.82, "beta": 81.89, "gamma": 71.44}, "sites": [["C", "2i", 0.0094, 0.3525, 0.3183], ["C", "2i", 0.0831, 0.6913, 0.5588], ["C", "2i", 0.0942, 0.5286, 0.1803], ["C", "2i", 0.1068, 0.2696, 0.2154], ["C", "2i", 0.1174, 0.6704, 0.1245], ["C", "2i", 0.1641, 0.3821, 0.1233], ["C", "2i", 0.2164, 0.6618, 0.0043], ["C", "2i", 0.2607, 0.3771, 0.0014], ["C", "2i", 0.2874, 0.518, 0.9419], ["C", "2i", 0.2898, 0.128, 0.6621], ["C", "2i", 0.3146, 0.0331, 0.7768], ["C", "2i", 0.3779, 0.9877, 0.2542], ["C", "2i", 0.3987, 0.8931, 0.3692], ["C", "2i", 0.3923, 0.5177, 0.8116], ["C", "2i", 0.4328, 0.1662, 0.5919], ["C", "2i", 0.4802, 0.9762, 0.8206], ["H", "2i", 0.0403, 0.8206, 0.5383], ["H", "2i", 0.058, 0.6317, 0.4808], ["H", "2i", 0.0619, 0.7821, 0.171], ["H", "2i", 0.1604, 0.1725, 0.6287], ["H", "2i", 0.2263, 0.6503, 0.5633], ["H", "2i", 0.2026, 0.006, 0.8331], ["H", "2i", 0.2374, 0.7708, 0.957], ["H", "2i", 0.2867, 0.8663, 0.4256], ["H", "2i", 0.3107, 0.2666, 0.9523], ["H", "2i", 0.354, 0.6367, 0.7616], ["H", "2i", 0.3736, 0.4318, 0.7516], ["H", "2i", 0.4659, 0.5155, 0.1795], ["H", "2i", 0.4978, 0.9048, 0.9112], ["O", "2i", -0.0009, 0.5101, 0.2978], ["O", "2i", 0.0462, 0.0008, 0.2946], ["O", "2i", 0.1803, 0.0367, 0.0682], ["S", "2i", 0.1637, 0.0648, 0.203], ["Cl", "2i", 0.4015, 0.2915, 0.4519]], "relaxed_in": "r²SCAN+rVV10", "starting_structure": "a measured one from the Crystallography Open Database"}, "values": {"filled_shells": {"C 2p": {"electrons_per_atom": 2.8, "centre_eV": -4.75, "lower_mark_eV": -9.0, "upper_mark_eV": -1.0}, "H 1s": {"electrons_per_atom": 0.7, "centre_eV": -5.35, "lower_mark_eV": -9.2, "upper_mark_eV": -3.2}, "O 2p": {"electrons_per_atom": 4.5, "centre_eV": -4.18, "lower_mark_eV": -7.8, "upper_mark_eV": -2.1}, "S 3p": {"electrons_per_atom": 1.6, "centre_eV": -7.49, "lower_mark_eV": -10.7, "upper_mark_eV": -5.0}, "Cl 3p": {"electrons_per_atom": 5.1, "centre_eV": -3.44, "lower_mark_eV": -6.6, "upper_mark_eV": -1.5}}, "shares_within_0.3_eV_of_the_valence_band_top_percent": {"C 2p": 91, "O 2p": 4, "H 1s": 4, "the rest": 1}, "shares_within_0.3_eV_of_the_conduction_band_bottom_percent": {"C 2p": 80, "O 2p": 5, "S 3p": 4, "H 1s": 2, "Cl 3p": 1, "the rest": 9}, "shares_of_the_highest_filled_state_percent": {"C 2p": 89, "O 2p": 6, "H 1s": 5, "the rest": 1}, "shares_of_the_lowest_empty_state_percent": {"C 2p": 80, "O 2p": 4, "S 3p": 4, "H 1s": 2, "the rest": 9}}, "ground_state": {"method": "r²SCAN+rVV10", "program": "our DFT code", "energy_above_hull_meV_per_atom": 230, "magnetic_order": "none"}, "notes_on_the_results": {"notes": ["What a shell has below the lowest energy that is counted, as in the 2s bands of N, O and F, is left out, so its count can be short. That limit may run through a band here, so the marks and centres of S 3p may depend on it."]}, "run_times": {"this_property": ["Our DFT code, r²SCAN+rVV10 single point with density of states (68 atoms, 36 k-points, 336-point k-mesh for the density of states): 5.7 min on 16 vCPUs (Intel Xeon)."]}}